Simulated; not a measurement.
{"formula": "Hg4TeSe2S", "space_group": "I-42m", "property": "a calculation that gave no result", "of": {"calculation": "the study of a defect", "settings": {"put": "vacancy", "on": "S", "light": true}}, "method": {"name": "the study of a defect, for the crystal as relaxed in r²SCAN+rVV10", "program": "dft"}, "caution": "The crystal's structure or ground state is in some doubt; see the notes after the results.", "structure": {"cell": {"a": 6.181, "c": 12.323}, "sites": [["Hg", "8i", 0.2331, 0.2331, 0.374], ["Te", "2a", 0, 0, 0], ["Se", "4d", 0, 0.5, 0.25], ["S", "2b", 0, 0, 0.5]], "relaxed_in": "r²SCAN+rVV10", "starting_structure": "a calculated one from the Alexandria database"}, "ground_state": {"method": "r²SCAN+rVV10", "program": "dft", "energy_above_hull_meV_per_atom": 30, "magnetic_order": "none"}, "notes_on_the_results": {"notes": ["The crystal has no gap in HSE06, so its defects have no levels.", "The remaining notes are on the crystal's structure and ground state.", "The ground state's bands, in r²SCAN+rVV10, touch or overlap only slightly, and that functional can close a real gap."]}, "run_times": {"this_calculation": ["r²SCAN single point, 2 runs (8 atoms): 9 s (36 k-points) and 27 s (392 k-points) on 4 vCPUs (AMD EPYC).", "r²SCAN single point with band energies, 3 runs (8 atoms, 200 k-points): from 18 s (bands at 11 k-points) to 41 s (bands at 100 k-points) on 4 vCPUs (AMD EPYC), summing to 80 s.", "r²SCAN single point with band energies (8 atoms, 200 k-points, bands at 301 k-points): 24 s on 16 vCPUs (AMD EPYC).", "HSE06 single point with band energies (8 atoms, 75 k-points, bands at 1 k-point): 58 s on 16 vCPUs (AMD EPYC).", "Together these used 30 vCPU-minutes."]}}